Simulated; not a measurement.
{"formula": "K2TiI4Cl2", "space_group": "C2/m", "property": "effective masses", "method": {"name": "r²SCAN+rVV10 without spin–orbit coupling or phonons, as the bare bands' conductivity masses, averaged over each edge's carriers at 300 K", "program": "The DFT code and BoltzTraP2 26.3.1"}, "notes": ["A carrier's mass is the harmonic mean over directions.", "The distance to the next band is the least at one k-point, among the states within 0.1 eV of the edge.", "Spin–orbit coupling on its heavy atoms can change the masses markedly.", "Values are capped at 50 mₑ. A heavier mass is only rough, and the interpolation's noise can make it far too light.", "Coordinates of k are in the reciprocal axes of the conventional cell."], "caution": "Some of these results are doubtful; see the notes after them.", "values": {"electron_mass_mₑ": 2.0, "electron_masses_by_direction_mₑ": {"along b": 1.2, "along c": 1.6, "normal to the bc plane": "over 50"}, "electron_density_of_states_mass_mₑ": 3.4, "effective_density_of_conduction_states_at_300_K_per_cm3": 1.6e+20, "conduction_bottom_at": "zone-boundary point k = (1, 0, 0)", "distance_to_the_next_conduction_band_eV": 0.17, "hole_mass_mₑ": 0.86, "hole_masses_by_direction_mₑ": {"along b": 0.53, "along c": 0.68, "normal to the bc plane": 7.2}, "hole_density_of_states_mass_mₑ": 1.3, "effective_density_of_valence_states_at_300_K_per_cm3": 3.9e+19, "valence_top_at": "Γ", "distance_to_the_next_valence_band_eV": 0.26}, "structure": {"cell": {"a": 12.546, "b": 7.947, "c": 7.939, "beta": 129.29}, "sites": [["K", "4i", 0.2496, 0, 0.7935], ["Ti", "2a", 0, 0, 0], ["I", "8j", 0.031, 0.2466, 0.276], ["Cl", "4i", 0.2345, 0, 0.1891]], "relaxed_in": "r²SCAN+rVV10", "starting_structure": "a calculated one from the Alexandria database"}, "ground_state": {"method": "r²SCAN+rVV10", "program": "dft", "energy_above_hull_meV_per_atom": 4, "magnetic_order": "none"}, "notes_on_the_results": {"notes": ["Electrons, whose edge lies at the zone-boundary point k = (1, 0, 0): 1.17 mₑ along b, 1.56 along c and 74 normal to the bc plane, with a harmonic mean of 1.99. Their density-of-states mass, with all bands and valleys, is 3.40 mₑ. At the edge's own wavevector, the next band lies 0.54 eV higher. Among the states within 0.1 eV of the edge, that vertical distance falls to about 0.17 eV.", "With spin–orbit coupling the valence top is at a point near k = (0.17, 0, 0), so the holes' masses may differ from these.", "The gap of these bands, 0.95 eV, is well under HSE06's with spin–orbit coupling, 1.67, so their edges may be other states than the real ones, or have other shapes.", "The remaining notes are on the crystal's structure and ground state.", "At its size, the gap in r²SCAN+rVV10 is typically 20 to 40% too narrow, by our tests, and can be under half the real one."], "on_the_method": {"known_error": "These bands' gap is far from HSE06's, which our tests don't cover, and a light band's mass can then be off by a factor of two or more."}}, "run_times": {"this_property": ["r²SCAN+rVV10 single point with band energies, 5 runs (9 atoms, 72 k-points): from 8 s (bands at 57 k-points) to 30 s (bands at 320 k-points) on 16 vCPUs (Intel Xeon), summing to 1.8 min.", "BoltzTraP2, band interpolation and Boltzmann transport (9 atoms, 6 bands, 574 irreducible k-points): 5 s on 4 vCPUs (AMD EPYC).", "Together these used 28 vCPU-minutes."]}}